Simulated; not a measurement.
{"formula": "Cs2RbZrCl6", "space_group": "R-3m", "property": "magnetic ground state among collinear orders", "method": {"name": "r²SCAN+rVV10", "program": "dft", "known_error": "On insulators without a U in our tests, it told rightly whether a magnet has a net moment or is an antiferromagnet in 124 of 135, missed measured ordered moments by 0.4 μB on average, and gave an order to 9 of 22 that really have none. Its competing phases and elements may have used any of our builds. Put on one zero, their energies agreed within 0.13 meV per atom in nine of ten, but about one magnetic run in fifty ended in another state."}, "notes": ["The moments are spins alone, and a site's is that within a sphere whose radius is about 0.4 of its atom's shortest bond.", "Without a U, the gap in r²SCAN+rVV10 of a compound with moments on an open d shell can be several times too narrow."], "caution": "Some of these results are doubtful; see the notes after them.", "values": {"magnetic_order": "ferromagnetic", "kind_of_order_is_decided_in_this_method": false, "net_moment_μB_per_formula_unit": 1.0, "magnetisation_T": 0.034, "site_moments_μB": {"Zr": 0.54}, "list_of_orders_from_another_structure_or_filling": [{"order": "parallel spins", "energy_meV_per_magnetic_atom": 0}, {"order": "spins opposed in 1/3 of the Zr–Zr pairs at 7.74 Å", "energy_meV_per_magnetic_atom": 0.5}, {"order": "spins opposed in all of the Zr–Zr pairs at 7.74 Å", "energy_meV_per_magnetic_atom": 1.3}]}, "structure": {"cell": {"a": 8.022, "c": 18.589}, "sites": [["Cs", "6c", 0, 0, 0.2553], ["Rb", "3a", 0, 0, 0], ["Zr", "3b", 0, 0, 0.5], ["Cl", "18h", 0.1513, 0.8487, 0.5763]], "relaxed_in": "r²SCAN+rVV10", "starting_structure": "a calculated one from the Open Quantum Materials Database"}, "ground_state": {"method": "r²SCAN+rVV10", "program": "dft", "energy_above_hull_meV_per_atom": 65}, "notes_on_the_results": {"notes": ["By their coarse meshes of k-points, the list's energies can be several meV off.", "The runs in the list of orders had another structure, spin state or filling of the orbitals than the ground state, so their energies don't measure the coupling of its spins.", "The crystal's relaxation began in space group Fm-3m with 10 atoms in the primitive cell, and didn't keep that symmetry.", "The magnetic order is undecided, since the lowest states are too close to rank with confidence. One of them has opposed spins and no net moment, and the values are for another. The spins lie 7.7 Å or more apart and hardly couple, so they would be paramagnetic at all but the lowest temperatures.", "This is the lowest state found from 11 collinear starts. The list's distances and energies, per Zr, are from rougher runs with fewer k-points, on one structure close to the final one. With the two compared states relaxed and with the full k-points, the best other state lies 0.5 meV per Zr higher. In the rougher runs, an opposed order at +1.3 meV per Zr has a gap in r²SCAN+rVV10 that is 0.08 eV wider than parallel spins'.", "The starting structure's symmetry leaves electrons in a partly filled degenerate level, so strains that split it were tried too, and led to this state.", "Parallel spins gain 160 meV per Zr on leaving the crystal's symmetry, under which the electrons share a degenerate level's orbitals equally. That comes from filling some of those orbitals rather than others, together with the distortion, and mostly from the filling if the atoms hardly move."]}}